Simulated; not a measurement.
{"formula": "NbC", "space_group": "Fm-3m", "property": "the elastic constants, and the bulk, shear and Young's moduli", "method": {"name": "small strains, starting from the crystal as relaxed in optB88-vdW", "program": "VASP 6.6.1", "run_in": "optB88-vdW", "as_run": ["VASP strained the relaxed crystal, in optB88-vdW."], "in_general": "The cell is strained slightly along each independent direction, its atoms are relaxed, and the elastic constants are read from the stresses, in the ground state's own method and magnetic order. The moduli are Hill's means for a dense polycrystal at 0 K. They say how a perfect crystal gives at first, and nothing of when it yields or breaks. Our DFT code, VASP or ABINIT gives the forces and stresses, and our own scripts fit the constants to them. Outside our DFT code they also relax the atoms, and they correct VASP's stress for its cutoff."}, "notes": ["VASP strained the relaxed crystal, in optB88-vdW."], "structure": {"cell": {"a": 4.492}, "sites": [["Nb", "4a", 0, 0, 0], ["C", "4b", 0.5, 0.5, 0.5]], "relaxed_in": "optB88-vdW", "starting_structure": "a measured one from the Crystallography Open Database"}, "values": {"bulk_modulus_in_GPa": 300, "shear_modulus_in_GPa": 203, "Young's_modulus_in_GPa": 497}, "notes_on_the_results": {"notes": ["Elastic constants in GPa (atoms relaxed under strains of about 2%): C₁₁ = 659, C₁₂ = 121, C₄₄ = 168.", "A polycrystal, by Hill's mean: bulk modulus 300 GPa, shear modulus 203 GPa, Young's modulus 497 GPa, Poisson's ratio 0.22."]}, "run_times": {"this_calculation": ["The learned potential PET-OMat, finite-difference Hessian to precondition DFT's relaxation, 2 runs (2 atoms): 1 s each on 4 vCPUs (AMD EPYC).", "VASP, optB88-vdW relaxation in a fixed cell for the elastic constants, 2 runs (2 atoms, 26×26×26 k-mesh, 1 step): 99 s to 1.8 min each on 16 vCPUs.", "Together these used 55 vCPU-minutes."]}}